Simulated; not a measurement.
{"series": "Al0.75Sc0.25N with n Ga on cation sites, in a cell of 48 formula units, as a film at -2% strain", "what_changes": "the number n", "about": "These values are gathered from the members' own records, and the series may have further members that aren't given here. A pair of members is compared in the methods that have both. The methods disagree on it if two put it in opposite orders, each by more than any stated margin, and it's otherwise too close to tell if one is within that margin. Signs are counted likewise. A percentage is null where the mean size is within the margin. Agreement between methods doesn't show that they're right.", "quantities": [{"quantity": "the wurtzite phase's gap, in eV", "methods_and_checks": ["DFT, from structures that the learned potential PET-MAD proposed. Each semilocal functional has its own relaxations, and any other method is a single point on those of r²SCAN+rVV10. A film is a bulk cell, strained from its own composition's stress-free wurtzite phase. The gap counts a defect's level. The nearest checks against measurements follow. The HSE06 gap, against AlScN, AlBN, AlYN and ZnMgO films: 12% off on 13 values (mark 10%); the changes are 39% off; 7 of 8 go the right way. This missed our marks."], "members": [{"member": "n = 0 (Al36Sc12N48)", "r²SCAN+rVV10": 4.08, "r²SCAN": 4.11, "PBEsol": 3.65, "LDA": 3.63, "HSE06": 4.99}, {"member": "n = 4 (Al32Sc12Ga4N48)", "r²SCAN+rVV10": 4.07, "r²SCAN": 4.09, "PBEsol": 3.63, "LDA": 3.62, "HSE06": 4.97}, {"member": "n = 8 (Al28Sc12Ga8N48)", "r²SCAN+rVV10": 3.99, "r²SCAN": 4.01, "PBEsol": 3.55, "LDA": 3.54, "HSE06": 4.9}], "agreement": {"margin": 0.03, "all methods": {"on_each_member's_sign": {"agree": 3, "disagree": 0}, "on_each_pair's_order": {"agree": 2, "disagree": 0, "too_close_to_tell": 1}}, "r²SCAN against r²SCAN+rVV10": {"on_each_member's_sign": {"agree": 3, "disagree": 0}, "on_each_pair's_order": {"agree": 2, "disagree": 0, "too_close_to_tell": 1}, "mean_difference": 0.0233, "mean_absolute_difference_as_percent_of_the_mean_size": 0.6, "mean_absolute_difference_in_changes_between_members_as_percent_of_their_mean_size": 11.1}, "PBEsol against r²SCAN+rVV10": {"on_each_member's_sign": {"agree": 3, "disagree": 0}, "on_each_pair's_order": {"agree": 2, "disagree": 0, "too_close_to_tell": 1}, "mean_difference": -0.437, "mean_absolute_difference_as_percent_of_the_mean_size": 10.8, "mean_absolute_difference_in_changes_between_members_as_percent_of_their_mean_size": 11.1}, "LDA against r²SCAN+rVV10": {"on_each_member's_sign": {"agree": 3, "disagree": 0}, "on_each_pair's_order": {"agree": 2, "disagree": 0, "too_close_to_tell": 1}, "mean_difference": -0.45, "mean_absolute_difference_as_percent_of_the_mean_size": 11.1, "mean_absolute_difference_in_changes_between_members_as_percent_of_their_mean_size": 0.0}, "HSE06 against r²SCAN+rVV10": {"on_each_member's_sign": {"agree": 3, "disagree": 0}, "on_each_pair's_order": {"agree": 2, "disagree": 0, "too_close_to_tell": 1}, "mean_difference": 0.907, "mean_absolute_difference_as_percent_of_the_mean_size": 22.4, "mean_absolute_difference_in_changes_between_members_as_percent_of_their_mean_size": 11.1}}}, {"quantity": "the barrier to uniform reversal by the layered hexagonal structure, in meV per formula unit", "methods_and_checks": ["DFT, from structures that the learned potential PET-MAD proposed. Each semilocal functional has its own relaxations, and any other method is a single point on those of r²SCAN+rVV10. A film is a bulk cell, strained from its own composition's stress-free wurtzite phase. A barrier is its top over the starting state, so it leaves out the larger climb from any lower structure on the way. Barriers have no measured values. The nearest checks against measurements follow, for r²SCAN+rVV10. The steepest slope of a uniform reversal's energy against its polarisation, in stress-free cells, against alloy films' coercive fields: 4.0 times as large on 9 values (mark 50%). This missed our marks. In clamped AlScN it's 6 times. Films switch by nuclei and moving walls. That slope's relative changes, against those of coercive fields: the changes are 39% off; 12 of 14 go the right way. This met our marks."], "members": [{"member": "n = 0 (Al36Sc12N48)", "r²SCAN+rVV10": 438.7, "r²SCAN": 445.5, "PBEsol": 392.8, "LDA": 394.9, "HSE06": 434.1}, {"member": "n = 4 (Al32Sc12Ga4N48)", "r²SCAN+rVV10": 463.5, "r²SCAN": 468.7, "PBEsol": 420.0, "LDA": 426.2, "HSE06": 460.2}, {"member": "n = 8 (Al28Sc12Ga8N48)", "r²SCAN+rVV10": 484.7, "r²SCAN": 488.2, "PBEsol": 443.4, "LDA": 452.7, "HSE06": 482.1}], "agreement": {"margin": 2.0, "all methods": {"on_each_member's_sign": {"agree": 3, "disagree": 0}, "on_each_pair's_order": {"agree": 3, "disagree": 0}}, "r²SCAN against r²SCAN+rVV10": {"on_each_member's_sign": {"agree": 3, "disagree": 0}, "on_each_pair's_order": {"agree": 3, "disagree": 0}, "mean_difference": 5.17, "mean_absolute_difference_as_percent_of_the_mean_size": 1.1, "mean_absolute_difference_in_changes_between_members_as_percent_of_their_mean_size": 7.2}, "PBEsol against r²SCAN+rVV10": {"on_each_member's_sign": {"agree": 3, "disagree": 0}, "on_each_pair's_order": {"agree": 3, "disagree": 0}, "mean_difference": -43.6, "mean_absolute_difference_as_percent_of_the_mean_size": 9.4, "mean_absolute_difference_in_changes_between_members_as_percent_of_their_mean_size": 10.0}, "LDA against r²SCAN+rVV10": {"on_each_member's_sign": {"agree": 3, "disagree": 0}, "on_each_pair's_order": {"agree": 3, "disagree": 0}, "mean_difference": -37.7, "mean_absolute_difference_as_percent_of_the_mean_size": 8.2, "mean_absolute_difference_in_changes_between_members_as_percent_of_their_mean_size": 25.7}, "HSE06 against r²SCAN+rVV10": {"on_each_member's_sign": {"agree": 3, "disagree": 0}, "on_each_pair's_order": {"agree": 3, "disagree": 0}, "mean_difference": -3.5, "mean_absolute_difference_as_percent_of_the_mean_size": 0.8, "mean_absolute_difference_in_changes_between_members_as_percent_of_their_mean_size": 4.3}}}, {"quantity": "the barrier on the lowest free path found, in meV per formula unit", "methods_and_checks": ["DFT, from structures that the learned potential PET-MAD proposed. Each semilocal functional has its own relaxations, and any other method is a single point on those of r²SCAN+rVV10. A film is a bulk cell, strained from its own composition's stress-free wurtzite phase. A barrier is its top over the starting state, so it leaves out the larger climb from any lower structure on the way. On a free path the rows of atoms needn't reverse in step, so its barrier depends on the cell's size. The main method is r²SCAN+rVV10. The other methods have only the saddle that is highest in the main one. Barriers have no measured values. The nearest checks against measurements follow, for r²SCAN+rVV10. The steepest slope of a uniform reversal's energy against its polarisation, in stress-free cells, against alloy films' coercive fields: 4.0 times as large on 9 values (mark 50%). This missed our marks. In clamped AlScN it's 6 times. Films switch by nuclei and moving walls. That slope's relative changes, against those of coercive fields: the changes are 39% off; 12 of 14 go the right way. This met our marks."], "members": [{"member": "n = 0 (Al36Sc12N48)", "r²SCAN+rVV10": 87.3, "r²SCAN": 83.2, "PBEsol": 83.4, "LDA": 87.2, "HSE06": 82.2}, {"member": "n = 4 (Al32Sc12Ga4N48)", "r²SCAN+rVV10": 87.0, "r²SCAN": 81.4, "PBEsol": 84.3, "LDA": 89.6, "HSE06": 79.8}, {"member": "n = 8 (Al28Sc12Ga8N48)", "r²SCAN+rVV10": 89.6, "r²SCAN": 85.3, "PBEsol": 84.9, "LDA": 89.4, "HSE06": 84.1}], "agreement": {"margin": 2.0, "all methods": {"on_each_member's_sign": {"agree": 3, "disagree": 0}, "on_each_pair's_order": {"agree": 0, "disagree": 1, "too_close_to_tell": 2}}, "r²SCAN against r²SCAN+rVV10": {"on_each_member's_sign": {"agree": 3, "disagree": 0}, "on_each_pair's_order": {"agree": 2, "disagree": 0, "too_close_to_tell": 1}, "mean_difference": -4.67, "mean_absolute_difference_as_percent_of_the_mean_size": 5.3, "mean_absolute_difference_in_changes_between_members_as_percent_of_their_mean_size": null}, "PBEsol against r²SCAN+rVV10": {"on_each_member's_sign": {"agree": 3, "disagree": 0}, "on_each_pair's_order": {"agree": 0, "disagree": 0, "too_close_to_tell": 3}, "mean_difference": -3.77, "mean_absolute_difference_as_percent_of_the_mean_size": 4.3, "mean_absolute_difference_in_changes_between_members_as_percent_of_their_mean_size": null}, "LDA against r²SCAN+rVV10": {"on_each_member's_sign": {"agree": 3, "disagree": 0}, "on_each_pair's_order": {"agree": 1, "disagree": 0, "too_close_to_tell": 2}, "mean_difference": 0.767, "mean_absolute_difference_as_percent_of_the_mean_size": 1.1, "mean_absolute_difference_in_changes_between_members_as_percent_of_their_mean_size": null}, "HSE06 against r²SCAN+rVV10": {"on_each_member's_sign": {"agree": 3, "disagree": 0}, "on_each_pair's_order": {"agree": 1, "disagree": 0, "too_close_to_tell": 2}, "mean_difference": -5.93, "mean_absolute_difference_as_percent_of_the_mean_size": 6.7, "mean_absolute_difference_in_changes_between_members_as_percent_of_their_mean_size": null}}}, {"quantity": "the polarisation that reverses by the layered hexagonal structure, in μC/cm²", "methods_and_checks": ["DFT, from structures that the learned potential PET-MAD proposed. Each semilocal functional has its own relaxations, and any other method is a single point on those of r²SCAN+rVV10. A film is a bulk cell, strained from its own composition's stress-free wurtzite phase. The nearest checks against measurements follow, for r²SCAN+rVV10. The polarisation, against the remanent one of AlScN, AlBN, AlYN, AlGdN, GaScN and ZnMgO films: 7% off on 15 values (mark 10%); the changes are 37% off; 6 of 6 go the right way. This met our marks."], "members": [{"member": "n = 0 (Al36Sc12N48)", "r²SCAN+rVV10": 128.8, "r²SCAN": 128.7, "PBEsol": 127.9, "LDA": 129.6}, {"member": "n = 4 (Al32Sc12Ga4N48)", "r²SCAN+rVV10": 129.6, "r²SCAN": 129.4, "PBEsol": 128.9, "LDA": 130.8}, {"member": "n = 8 (Al28Sc12Ga8N48)", "r²SCAN+rVV10": 130.2, "r²SCAN": 130.0, "PBEsol": 129.7, "LDA": 131.7}], "agreement": {"margin": 0.3, "all methods": {"on_each_member's_sign": {"agree": 3, "disagree": 0}, "on_each_pair's_order": {"agree": 3, "disagree": 0}}, "r²SCAN against r²SCAN+rVV10": {"on_each_member's_sign": {"agree": 3, "disagree": 0}, "on_each_pair's_order": {"agree": 3, "disagree": 0}, "mean_difference": -0.167, "mean_absolute_difference_as_percent_of_the_mean_size": 0.1, "mean_absolute_difference_in_changes_between_members_as_percent_of_their_mean_size": 7.1}, "PBEsol against r²SCAN+rVV10": {"on_each_member's_sign": {"agree": 3, "disagree": 0}, "on_each_pair's_order": {"agree": 3, "disagree": 0}, "mean_difference": -0.7, "mean_absolute_difference_as_percent_of_the_mean_size": 0.5, "mean_absolute_difference_in_changes_between_members_as_percent_of_their_mean_size": 28.6}, "LDA against r²SCAN+rVV10": {"on_each_member's_sign": {"agree": 3, "disagree": 0}, "on_each_pair's_order": {"agree": 3, "disagree": 0}, "mean_difference": 1.17, "mean_absolute_difference_as_percent_of_the_mean_size": 0.9, "mean_absolute_difference_in_changes_between_members_as_percent_of_their_mean_size": 50.0}}}]}